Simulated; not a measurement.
{"formula": "LaMg2ZnP3", "space_group": "P6_3/mmc", "property": "lattice thermal conductivity", "of": {"temperature_K": 600}, "method": {"name": "the phonons' Boltzmann equation with three-phonon, four-phonon and isotope scattering, and wave-like tunnelling between branches, on forces from r²SCAN", "program": "The DFT code, phono3py 4.13 and FourPhonon 1.3, with our own scripts for the force constants", "known_error": "In our test of r²SCAN near 300 K on 44 crystals that are bonded in three dimensions, it lay typically 13% above single crystals' measured values and 50% above polycrystals', and one in ten was off by a factor of 2."}, "notes": ["The crystal is taken as perfectly ordered, and any mixing of its elements on one kind of site, as in a solid solution, would usually lower the conductivity, and greatly if their masses differ widely.", "The conductivity is a mean over directions, for the perfect lattice as it is at 0 K, whether or not that survives to this temperature.", "The force constants were fitted to the forces in 56 randomly displaced supercells, with Born charges found by perturbation theory with r²SCAN.", "The strongest bonds set the cubic forces' share, which says little of a loosely held atom.", "The carriers' medians are weighted by the heat that each mode carries, and that of the free path needn't be the product of the other two. These medians follow whichever modes still carry the heat, so more scattering can raise them.", "The carriers' speed along a direction is only its part that way, and the figures that name no direction are of the mean.", "Branches are counted from the lowest at each wavevector.", "The phonons' mesh has 507 wavevectors, and a listed mode's share of the heat is that of all its equivalent wavevectors together. The modes nearest Γ also stand for the longer waves that the mesh misses, so their shares, and those of the lowest frequencies, depend on the mesh.", "Tunnelling between branches is in the conductivity, and is left out of the shares of the heat and of the medians.", "An element's sites are numbered in the order in which the structure lists them.", "Wavevectors q are in the reciprocal axes of the conventional cell."], "values": {"conductivity_W_per_m_K": 4.0, "conductivity_by_axis_W_per_m_K": {"a": 4.9, "b": 4.9, "c": 2.0}, "isotopically_pure_conductivity_W_per_m_K": 4.0, "conductivity_in_100_nm_grains_W_per_m_K": 2.8, "conductivity_by_axis_within_one_100_nm_grain_W_per_m_K": {"a": 3.7, "b": 3.7, "c": 1.1}, "frequency_below_which_heat_is_carried_in_100_nm_grains_cm-1": {"50%": 82, "90%": 183}, "percent_of_heat_by_the_lowest_three_branches_in_100_nm_grains": 22, "lattice_thermal_diffusivity_mm2_per_s": 2.2, "isochoric_heat_capacity_MJ_per_m3_K": 1.78, "heat_carriers": {"median_free_path_nm": 19, "median_speed_km_per_s": 2.9, "median_lifetime_ps": 6.1, "percent_of_heat_capacity_that_carries_half_the_heat": 1.4}, "heat_carriers_along_the_best_direction": {"median_speed_km_per_s": 2.1, "median_lifetime_ps": 4.9, "percent_of_heat_capacity_that_carries_half_the_heat": 1.2}, "heat_carriers_along_the_worst_direction": {"median_speed_km_per_s": 2.5, "median_lifetime_ps": 37, "percent_of_heat_capacity_that_carries_half_the_heat": 0.09}, "frequency_below_which_heat_is_carried_cm-1": {"50%": 62, "90%": 169}, "percent_of_heat_by_frequency_cm-1": {"0 to 40": 27, "40 to 60": 20, "60 to 80": 13, "80 to 100": 13, "100 to 120": 7, "120 to 140": 3, "140 to 160": 4, "160 to 180": 4, "180 to 200": 3, "over 200": 5}, "percent_of_heat_by_branch": {"1": 13, "2": 15, "3": 4, "4": 4, "5": 16, "6": 4, "7 to 42": 43}, "modes_that_carry_the_most_heat": [{"branch": 2, "at": "q = (1/13, 0, 1/3)", "equivalent_wavevectors": 12, "frequency_cm-1": 30, "speed_km_per_s": 3.2, "lifetime_ps": 43, "percent_of_heat": 5.8}, {"branch": 2, "at": "q = (1/13, 0, 0)", "equivalent_wavevectors": 6, "frequency_cm-1": 25, "speed_km_per_s": 3.4, "lifetime_ps": 57, "percent_of_heat": 5.3}, {"branch": 5, "at": "q = (1/13, 0, 0)", "equivalent_wavevectors": 6, "frequency_cm-1": 43, "speed_km_per_s": 5.9, "lifetime_ps": 17, "percent_of_heat": 4.8}, {"branch": 1, "at": "q = (1/13, 0, 1/3)", "equivalent_wavevectors": 12, "frequency_cm-1": 29, "speed_km_per_s": 3.2, "lifetime_ps": 34, "percent_of_heat": 4.5}, {"branch": 5, "at": "q = (0, 0, 1/3)", "equivalent_wavevectors": 2, "frequency_cm-1": 29, "speed_km_per_s": 5.3, "lifetime_ps": 76, "percent_of_heat": 4.4}, {"branch": 5, "at": "q = (1/13, 0, 1/3)", "equivalent_wavevectors": 12, "frequency_cm-1": 49, "speed_km_per_s": 5.3, "lifetime_ps": 11, "percent_of_heat": 4.3}, {"branch": 1, "at": "q = (1/13, 0, 0)", "equivalent_wavevectors": 6, "frequency_cm-1": 20, "speed_km_per_s": 2.9, "lifetime_ps": 44, "percent_of_heat": 3.0}, {"branch": 1, "at": "q = (1/13, 1/13, 1/3)", "equivalent_wavevectors": 12, "frequency_cm-1": 40, "speed_km_per_s": 2.7, "lifetime_ps": 17, "percent_of_heat": 1.4}], "heat_capacity_weighted_anharmonic_linewidth_percent_of_frequency": 2.9, "cubic_forces_at_classical_thermal_displacements_percent_of_harmonic": 27, "four_phonon_percent_of_heat_carrying_phonons_scattering": 11, "tunnelling_percent_of_conductivity": 4}, "structure": {"cell": {"a": 4.13, "c": 21.55}, "sites": [["La", "2a", 0, 0, 0], ["Mg", "4f", "1/3", "2/3", 0.6328], ["Zn", "2c", "1/3", "2/3", 0.25], ["P", "2d", "1/3", "2/3", 0.75], ["P", "4f", "1/3", "2/3", 0.0834]], "relaxed_in": "r²SCAN", "starting_structure": "a calculated one, made by putting other elements into a structure from the Materials Project or the Crystallography Open Database and relaxing it with the learned potential PET-OMat"}, "ground_state": {"method": "r²SCAN", "program": "dft", "energy_above_hull_meV_per_atom": 0, "magnetic_order": "none"}, "notes_on_the_results": {"notes": ["The conductivity would be 14% higher without four-phonon scattering, and 2% lower in the relaxation-time approximation.", "Our own correction for the longest sound waves, which phono3py's mesh samples poorly, gives 13% of the conductivity.", "The grains' walls are taken to scatter every phonon. The conductivity in grains includes 0.17 W/(m K) of tunnelling, which was calculated again with the walls' scattering added to the modes' widths. The values by axis within one grain include tunnelling.", "Tunnelling isn't calculated again for the mean values without four-phonon scattering and with one isotope of each element, but is held at 0.17 W/(m K).", "By the fitted force constants, the lowest optical mode at Γ is 33 cm⁻¹, moving the atoms mostly perpendicular to c, with 63% of its kinetic energy on La, 22% on P (22% on P2) and 15% on Mg; and the lowest mode of the waves that double the cell, at A, is 20 cm⁻¹, moving the atoms mostly perpendicular to c, with 42% of its kinetic energy on La, 26% on P (17% on P2), 19% on Zn and 13% on Mg. Under 40 cm⁻¹ the fit can be off by tens of cm⁻¹, and can hide a weak instability. A mode can be low because its atoms are heavy, so these shares needn't show which atom is held most loosely.", "A separate calculation of its harmonic spectrum, by frozen waves, found no imaginary mode at its own wavevectors.", "The remaining notes are on the crystal's structure and ground state.", "At its size, the gap in r²SCAN is typically 20 to 40% too narrow, by our tests, and can be under half the real one."]}, "run_times": {"this_property": ["Drawing of randomly displaced supercells: 1 s on 4 vCPUs (AMD EPYC).", "r²SCAN single point, 60 runs: from 9 s (70 atoms, 4 k-points) to 54 s (70 atoms, 24 k-points) on 16 vCPUs (AMD EPYC), summing to 15 min.", "r²SCAN DFPT permittivity and Born charges with their ground state (14 atoms, 98 k-points, 200-point k-mesh for the density and further k-points of its own for the field's response): 68 s on 16 vCPUs (AMD EPYC).", "phono3py and FourPhonon, phonon Boltzmann transport with three-phonon scattering and randomly sampled four-phonon processes, after a fit of force constants to given forces (14 atoms, 507 three-phonon q-points): 2.3 min on 16 vCPUs (Intel Xeon).", "Together these used 5.0 vCPU-hours."]}}